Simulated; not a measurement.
{"formula": "Ge4SeS3", "space_group": "P-1", "property": "point defect", "of": {"defect": "Se on Ge's site", "site": ["Ge", "2i", 0.2426, 0.8628, 0.3712]}, "method": {"name": "HSE06 supercell at one k-point, with the atoms relaxed from where r²SCAN+rVV10 left them after a search in PBEsol, and corrected for its size, with r²SCAN+rVV10's changes of energy in a larger supercell of 144 atoms", "program": "VASP 6.6.1, with our DFT code for the band gap and the permittivities, and pydefect 0.10.1 for the correction", "known_error": "This sort of defect wasn't checked systematically, but donors' levels deeper than 0.1 eV were 0.3 eV from measured ones on average, and anion vacancies' 0.5 eV; those tests had no larger supercell and no relaxation in the hybrid."}, "notes": ["Only the nearest neighbours are listed, so longer bonds may be left out. An element's sites are numbered in the order in which the structure lists them.", "The remaining notes are on the crystal's structure and ground state.", "The gap in r²SCAN+rVV10 is typically 20 to 30% too narrow, by our tests."], "values": {"host_band_gap_eV": 1.64, "stable_charges": [0, -2], "transition_levels": [{"charges": "0/-2", "above_valence_band_eV": 0.86, "below_conduction_band_eV": 0.78}]}, "structure": {"cell": {"a": 5.772, "b": 5.772, "c": 11.264, "alpha": 101.97, "beta": 101.65, "gamma": 101.43}, "sites": [["Ge", "2i", 0.114, 0.2517, 0.117], ["Ge", "2i", 0.2436, 0.624, 0.6295], ["Ge", "2i", 0.2426, 0.8628, 0.3712], ["Ge", "2i", 0.3783, 0.2492, 0.8776], ["Se", "2i", 0.2989, 0.2984, 0.3498], ["S", "2i", 0.194, 0.2135, 0.6569], ["S", "2i", 0.2077, 0.6945, 0.1495], ["S", "2i", 0.2967, 0.8087, 0.8512]], "relaxed_in": "r²SCAN+rVV10", "starting_structure": "an ordered model of a disordered alloy, made by putting other elements into a structure from the Materials Project or the Crystallography Open Database and relaxing it with the learned potential PET-OMat"}, "ground_state": {"method": "r²SCAN+rVV10", "program": "our DFT code", "energy_above_hull_meV_per_atom": 27, "magnetic_order": "none"}, "notes_on_the_results": {"notes": ["Charges from +2 to −2 were calculated, in a supercell of 64 atoms whose images lie 11.5 Å apart. There, at one mean-value k-point, away from Γ, VASP relaxed 60 defect structures with PBEsol, and then, with r²SCAN+rVV10, the best at each charge that the defect held. A relaxation stops, often at its first step in the second functional, once it is predicted to gain under 4 meV more in the first or 8 meV in the second, and that gain is counted. One that runs out of steps may have up to 50 meV left. The size correction (after Kumagai and Oba) uses a static permittivity of 17 to 21 by axis. Each of three sites of Ge had its own search through the charges. The numbers here are for the site Ge3, on which the defect costs least in r²SCAN+rVV10, to within 0.05 eV, at a charge of 0. Of the four sites that Ge has, only three were calculated.", "VASP then relaxed the perfect cell and six of the defect's structures in HSE06, on the same lattice but without dispersion forces. The perfect cell's atoms moved by up to 0.02 Å, which gained 0.02 eV, and the defect's structures were given the same moves beforehand. The valence-band top is the perfect cell's highest level, moved by r²SCAN's step from its k-point to the true top. The gap of 1.64 eV is HSE06's by our DFT code on r²SCAN's structure, plus the 0.01 eV by which relaxing widened it at the cell's k-point.", "With r²SCAN+rVV10, VASP also relaxed the states that are stable or nearly so in a larger supercell, of 144 atoms whose images lie 15.3 Å apart, and corrected them likewise. That changed their energies by 0.00 eV at +2, −0.04 eV at +1, −0.08 eV at 0, −0.03 eV at −1 and −0.14 eV at −2. HSE06 wasn't run in that cell, and its energies at those charges are given the same changes.", "As the Fermi level rises through the gap, the defect's charge goes from 0 to −2. (0/−2) lies 0.86 eV above the valence-band top and 0.78 eV below the conduction-band bottom. It takes more than one electron at once (negative U), and there the charge −1 lies 0.19 eV higher. No positive state was found to be stable in the gap (though the crossing (+2/0) lies only 0.01 eV inside the valence band).", "Counting from the valence-band top, the study from r²SCAN+rVV10's energies, in HSE06's gap of 1.63 eV on r²SCAN's structure, has (0/−2) at 0.78 eV.", "At a charge of 0, it has 1 S at 2.21 Å and 1 Se at 2.35 Å, where Ge had 2 S at 2.42 Å and 1 Se at 2.54 Å, and lies 0.5 Å off the site. At a charge of −2, it has 1 Se at 2.35 Å and 2 Ge at 2.61 to 2.80 Å, where Ge had 2 S at 2.42 Å and 1 Se at 2.54 Å, and lies 1.2 Å off the site.", "At a charge of +2 it can rearrange, but the best such structure that was found misses being stable by 0.01 eV where it comes nearest: it has 2 S at 2.18 to 2.25 Å and 1 Se at 2.40 Å, where Ge had 2 S at 2.42 Å and 1 Se at 2.54 Å, and lies 0.4 Å off the site.", "The defect's own relaxation in HSE06 gained 0.04 eV at +2, 0.02 eV at +1, 0.02 eV at 0, 0.02 eV at −1 and 0.02 eV at −2.", "The following capture's numbers are only for information, and aren't settled, since one of its two states isn't counted as stable. At a charge of −1 the defect can capture an electron from the conduction-band bottom, which frees 0.97 eV. The atoms then move, by 4.9 amu^½ Å in mass-weighted distance, and give 0.41 eV to phonons, so the emission peaks at 0.56 eV. Of that relaxation, 0.10 eV is the correction for the cell's size, mostly for the ions' polarisation beyond it. The motion and its forces are only those within the cell. By the forces that set off that motion, the phonons' mean energy is 25 meV, and so the Huang–Rhys factor is 17. That makes the band 0.24 eV wide at half its height in the cold, and 0.36 eV at 300 K. The two states' parabolas cross 0.19 eV up, which is the classical barrier to capture without light. Any error in HSE06's gap passes into these energies. This capture is at the level (−1/−2), 0.67 eV above the valence-band top and 0.97 eV below the conduction-band bottom. That isn't among the levels above, since the state at a charge of −1 misses being stable by 0.19 eV where it comes nearest. In that state, with one unpaired electron and 58% of the atoms' spin on one Se and one Ge, it has 1 Se at 2.33 Å and 1 Ge at 2.79 Å, where Ge had 2 S at 2.42 Å and 1 Se at 2.54 Å, and lies 1.1 Å off the site.", "The levels on the other sites are only for information, and are from r²SCAN+rVV10's energies in the first supercell, counted from HSE06's valence-band top. On Ge1 it costs 0.04 eV less in mid-gap, and has (0/−2) at 0.80 eV. On Ge4 it costs 0.07 eV less in mid-gap, and has (0/−2) at 0.74 eV."]}, "run_times": {"this_property": ["Our DFT code, r²SCAN single point, 2 runs (16 atoms): 17 s (32 k-points) and 72 s (120 k-points) on 4 vCPUs (Intel Xeon).", "Our DFT code, r²SCAN single point with band energies (16 atoms, 32 k-points, bands at 139 k-points): 3 s on one H100 GPU.", "Our DFT code, r²SCAN single point with band energies, 3 runs (16 atoms): from 23 s (32 k-points, bands at 15 k-points) to 30 s (64 k-points, bands at 4 k-points) on 4 vCPUs (Intel Xeon), summing to 81 s.", "Our DFT code, HSE06 single point with band energies (16 atoms, 60 k-points, bands at 6 k-points): 4.5 min on 32 vCPUs (AMD EPYC).", "Our DFT code, r²SCAN DFPT Γ-point phonons, permittivity and Born charges with their ground state (16 atoms, 84 k-points, further k-points of its own for the field's response): 2.9 min on 16 vCPUs (AMD EPYC).", "pydefect, finite-size charge corrections, 77 runs: 2 to 5 s each on 4 vCPUs, summing to 3.0 min.", "Its runs, timed or not, include those on the perfect crystal, and the semilocal search for the defect's structures."]}}